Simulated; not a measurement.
{"material": "amorphous Si₂N₂O", "defect": "Br in place of O", "method": "These results are calculated by density functional theory, in the hybrid HSE06 unless a key names another functional. The film is modelled by 6 periodic cells, with no surface, which were chosen from 32 for a low energy, a wide gap and few dangling bonds. First the learned potential PET-MAD-S 1.6 quenched 1 from the melt at about 60 K/ps, with springs to keep hot anions from pairing; learned NEP potentials quenched 5 from the melt at about 4 K/ps and a chosen density, with springs against gas molecules, and the learned PET-MAD-S 1.6 annealed those. r²SCAN then aged each by keeping whichever of over 100 local disturbances lowered it, and r²SCAN+rVV10 relaxed it to zero stress. Plain r²SCAN then relaxed its atoms once more. Each site is a random O atom of a cell. The film only relaxes about the defect, and isn't melted or annealed with it, so an impurity that was there during growth may be bonded otherwise. Our plane-wave PAW DFT code relaxed each charge at fixed volume and spin, first in r²SCAN (500 eV) from distorted starts and from the neighbouring charges' structures, and then in HSE06 (450 eV) from the best of those, at the k-point (¼, ¼, ¼), with Γ too for the band edges. Spin–orbit coupling and zero-point motion are left out. Charged cells have Kumagai and Oba's correction, and vertical levels that of Gake et al., both in our own code, with the film's dielectric constants from perturbation theory in r²SCAN, at Γ in one to three of its cells. A carrier that is trapped away from the defect gets a point charge of its own, even in a neutral cell. With a distant carrier the correction is rough, and can be off by more than the error stated below.", "known_error": "In our tests, mostly on vacancies, H and main-group guests in oxides and nitrides, a site's thermodynamic level in HSE06 moved by 0.05 eV in VASP at the same structures (root mean square), by 0.2 in a cell four times as large, and by 0.2 with 60% more starts, which moved a mean of six sites by 0.1. Most hardly moved, and a few by 1 eV or more. Those starts moved HSE06's vertical levels by 0.4 eV, and formation energies in both HSE06 and r²SCAN by 0.2, apart from two sites in Si₃N₄. Where we compared them, HSE06's gaps of such cells lay from about 1.5 eV under measured ones (SiO₂ and AlN) to about 1 over (Nb₂O₅), so whether a level near an edge is in a real film's gap isn't settled.", "check_against_measurements": "We found no measured level of an identified defect in an amorphous nitride. In HSE06, eleven vertical levels in amorphous oxides were 0.9 eV from measured absorption, photoemission and detrapping energies (root mean square), which misses our bar of 0.6, though an absorption also has the attraction that these leave out. The error in a change was 1.2 eV, against 2.1 for predicting none. HSE06's thermodynamic levels in two silicate glasses failed against redox potentials in melts: under 80% of pairs were in order, and changes were worse than predicting none. A melt compensates each charge and these cells don't, and the errors follow the defect's charge, by about 1 eV for each unit.", "definitions": "A level is the Fermi level at which two relaxed charges are equal in energy, whatever barrier lies between them. A vertical level keeps the atoms of its first charge, and has no attraction between electron and hole. Each method's edges are its own highest filled and lowest empty levels of the same cell with nothing added. They can be tail states, and they and the film's own traps can lie on the miscoordinated atoms that a fast quench leaves. U is the level at which a charge gains an electron less that at which it loses one. It is given only at sites where every carrier is on or beside the defect, so its mean needn't be the difference of the mean levels. A carrier counts as spread if under about half of it lies in a sphere of 15 atoms' volume. So small a cell can't hold a shallow, hydrogen-like state. A state with no unpaired electron is spin-restricted. Each method has its own state of each charge, which is the lowest that it found, except that one with a spread carrier has to be 0.7 eV lower to count, and one with a carrier trapped elsewhere 0.5 eV. Charges that weren't tried can be lower, as the film itself can trap further carriers. A bond is any contact within 0.45 Å of the covalent radii's sum that no third atom bridges at over 80°. But two cations, or two anions, that have two N or O neighbours in common count as bonded only if they share a filled orbital near the gap. Formation energies have the Fermi level at the method's own valence edge, and exchange atoms with solid Br₂ and O₂ molecules. They leave out what the glass itself gained, where undoing the defect shows a gain. An atom's spin or share is that in its Voronoi cell. Where a state lists contacts between the film's cations, two that have an N or O neighbour in common appear only if they share a filled orbital near the gap. A real bond can be missing from that list.", "charges_tried": ["+1", "0", "−1"], "site": "5 of 6", "place_angstrom": [0.43, 7.13, 10.02], "bonds_of_the_O_that_was_there_in_r2scan": "Si at 1.62, Si at 1.72 Å", "the_host_cells_atoms_by_number_of_bonds_in_r2scan": {"N": {"2": 1, "3": 41, "4": 2}, "O": {"2": 22}, "Si": {"4": 43, "5": 1}}, "structure_before_relaxing_made_from_the_r2scan_host": {"lattice_angstrom": [[11.337, 0.254, -0.166], [0.25, 10.984, -0.148], [-0.163, -0.148, 10.613]], "positions_angstrom": {"N1": [8.77, 9.13, 2.86], "N2": [8.17, 6.69, 4.06], "N3": [2.21, 6.44, 2.21], "N4": [10.74, 3.15, 1.56], "N5": [10.92, 9.67, 0.27], "N6": [0.51, 2.91, 10.1], "N7": [9.17, 7.46, 9.51], "N8": [11.46, 5.09, 3.51], "N9": [9.17, 4.62, 10.14], "N10": [5.64, 9.97, 2.73], "N11": [2.77, 4.83, 10.33], "N12": [8.68, 7.69, 6.68], "N13": [3.48, 1.18, 2.65], "N14": [6.34, 8.63, 5.38], "N15": [10.79, 10.63, 2.88], "N16": [7.32, 0.22, 6.13], "N17": [9.13, 4.55, 5.44], "N18": [8.39, 0.29, 0.86], "N19": [7.36, 4.24, 8.06], "N20": [2.13, 9.41, 2.17], "N21": [6.39, 2.25, 1.66], "N22": [6.63, 4.73, 0.22], "N23": [3.69, 10.61, 0.24], "N24": [2.83, 3.4, 8.26], "N25": [6.66, 5.74, 5.85], "N26": [4.66, 9.15, 8.93], "N27": [-0.02, 8.02, 7.86], "N28": [7.24, 9.33, 8.19], "N29": [7.6, 2.59, 5.81], "N30": [10.2, 1.32, 5.37], "N31": [10.31, 1.21, 9.96], "N32": [4.44, 4.2, 2.03], "N33": [9.78, 2.94, 7.61], "N34": [3.45, 2.3, 0.21], "N35": [5.73, 0.41, 10.11], "N36": [-0.3, 5.66, 1.09], "N37": [4.19, 8.08, 0.94], "N38": [4.15, 10.43, 4.59], "N39": [1.0, 0.55, 1.45], "N40": [5.65, 1.64, 4.31], "N41": [7.08, 4.03, 3.27], "N42": [8.21, 1.09, 3.54], "N43": [3.41, 0.74, 8.56], "N44": [2.04, 3.66, 2.07], "O45": [8.64, 6.83, 1.38], "O46": [0.62, 1.98, 3.82], "O47": [2.84, 9.79, 6.75], "O48": [6.75, 6.8, 8.35], "O49": [4.02, 7.91, 3.65], "O50": [6.67, 9.06, 0.22], "O51": [5.06, 2.29, 6.97], "O52": [0.52, 1.46, 7.72], "O53": [2.27, 8.54, 9.3], "O54": [2.73, 1.44, 6.12], "O55": [5.36, 10.58, 6.89], "O56": [11.25, 7.84, 2.88], "O57": [0.29, 3.57, 5.98], "O58": [11.05, 6.5, 5.73], "O59": [10.46, 8.98, 5.14], "O60": [1.41, 10.69, 4.75], "O61": [4.72, 5.31, 7.98], "O62": [9.66, 9.9, 8.8], "O63": [2.25, 6.2, 8.05], "O64": [7.69, 2.3, 9.94], "O65": [6.42, 7.59, 2.35], "Si66": [3.5, 2.73, 1.89], "Si67": [10.39, 7.86, 6.36], "Si68": [8.01, 7.57, 2.63], "Si69": [0.58, 3.35, 2.93], "Si70": [7.11, 1.43, 0.35], "Si71": [10.76, 5.04, 5.11], "Si72": [2.3, 3.22, 9.9], "Si73": [8.93, 10.81, 2.35], "Si74": [6.29, 5.47, 7.53], "Si75": [9.74, 10.73, 10.17], "Si76": [7.59, 3.95, 9.79], "Si77": [2.58, -0.01, 1.77], "Si78": [4.69, 0.44, 3.59], "Si79": [3.08, 7.94, 2.29], "Si80": [6.16, 4.05, 1.64], "Si81": [10.33, 8.99, 3.55], "Si82": [6.17, 1.63, 5.98], "Si83": [8.44, 3.68, 6.85], "Si84": [0.15, 1.75, 0.7], "Si85": [1.32, 7.36, 8.69], "Si86": [10.75, 4.36, 0.34], "Si87": [8.49, 1.17, 5.27], "Si88": [0.49, 6.15, 2.53], "Si89": [9.52, 6.41, 0.11], "Si90": [6.78, 9.85, 6.6], "Si91": [10.94, 2.48, 6.42], "Si92": [6.19, 9.74, 9.46], "Si93": [2.82, 10.85, 5.51], "Si94": [10.83, 2.22, 8.73], "Si95": [7.42, 7.27, 5.51], "Si96": [6.92, 2.29, 3.3], "Si97": [4.01, 0.77, 10.15], "Si98": [7.69, 5.04, 4.53], "Si99": [-0.05, 0.58, 4.32], "Si100": [3.54, 8.89, 10.19], "Si101": [3.5, 2.04, 7.45], "Si102": [8.02, 7.8, 8.29], "Si103": [5.09, 9.05, 4.19], "Si104": [0.59, 9.96, 1.65], "Si105": [10.56, 8.5, 9.36], "Si106": [3.0, 5.06, 1.48], "Si107": [4.04, 10.19, 7.76], "Si108": [3.27, 5.05, 8.63], "Si109": [5.71, 8.76, 1.49], "Br110": [0.43, 7.13, 10.02]}}, "gap_in_hse06_ev": 4.71, "gap_in_r2scan_ev": 3.81, "levels": [{"charges": "+1/0", "above_valence_edge_in_hse06_ev": 2.85, "below_conduction_edge_in_hse06_ev": 1.86, "above_valence_edge_in_r2scan_ev": 2.16, "notes_on_hse06": ["Here a carrier lies mainly on the film's atoms beyond the defect's first neighbours at charge 0, in a trap that the film has anyway or that the defect made."]}, {"charges": "0/−1", "above_valence_edge_in_hse06_ev": 2.88, "below_conduction_edge_in_hse06_ev": 1.83, "above_valence_edge_in_r2scan_ev": 2.34, "notes_on_hse06": ["Here a carrier lies mainly on the film's atoms beyond the defect's first neighbours at charge 0, in a trap that the film has anyway or that the defect made."]}], "states_in_hse06": [{"charge": "+1", "unpaired_electrons": 0, "lowest_of_the_charges_tried_at_fermi_levels": "below 2.85 eV", "formation_energy_in_r2scan_ev": 2.81, "correction_included_in_hse06_ev": 0.39, "bonds_of_the_added_Br": "Si at 2.24 Å", "unpaired_electrons_tried_in_either_method": [0], "starts": {"HSE06": 1, "r²SCAN": 7}, "largest_force_ev_per_angstrom": 0.017, "relaxed_positions_of_atoms_that_moved_over_0.15_angstrom": {"N5": [10.96, 9.72, 0.13], "N23": [3.51, 10.57, 0.18], "N26": [4.46, 9.07, 8.94], "N36": [-0.23, 5.79, 1.0], "O53": [1.98, 8.07, 9.73], "O61": [4.86, 5.17, 8.01], "O62": [9.53, 10.11, 8.74], "O63": [2.68, 6.39, 7.91], "Si85": [1.38, 7.14, 8.52], "Si92": [6.04, 9.67, 9.46], "Si100": [3.38, 8.79, 10.25], "Si105": [10.4, 8.79, 9.21], "Br110": [0.13, 5.29, 8.61]}}, {"charge": "0", "unpaired_electrons": 1, "carriers": "some trapped elsewhere in the film", "lowest_of_the_charges_tried_at_fermi_levels": "above 2.85 eV and below 2.88 eV", "formation_energy_in_r2scan_ev": 4.97, "bonds_of_the_added_Br": "Si at 2.34 Å", "atoms_with_most_spin": [{"atom": "Si105", "spin": 0.27, "from_the_added_atom_angstrom": 3.4, "bonds": "O at 1.70, N at 1.75, N at 1.80, N at 1.83 Å"}, {"atom": "Si85", "spin": 0.27, "from_the_added_atom_angstrom": 2.3, "bonds": "O at 1.66, O at 1.67, N at 1.75, Br at 2.34 Å"}, {"atom": "N27", "spin": 0.11, "from_the_added_atom_angstrom": 3.0, "bonds": "Si at 1.73, Si at 1.75, Si at 1.80 Å"}], "other_minima": [{"uncorrected_energy_over_this_in_hse06_ev": 0.58, "unpaired_electrons": 1, "carriers": "on or beside the defect"}], "unpaired_electrons_tried_in_either_method": [1], "starts": {"HSE06": 3, "r²SCAN": 15}, "largest_force_ev_per_angstrom": 0.026, "relaxed_positions_of_atoms_that_moved_over_0.15_angstrom": {"N36": [-0.22, 5.76, 0.97], "O53": [2.05, 8.25, 9.69], "O63": [2.56, 6.4, 8.07], "Si85": [1.23, 7.17, 8.71], "Si105": [10.54, 8.63, 9.26], "Br110": [0.02, 5.18, 8.49]}}, {"charge": "−1", "unpaired_electrons": 0, "carriers": "on or beside the defect", "lowest_of_the_charges_tried_at_fermi_levels": "above 2.88 eV", "formation_energy_in_r2scan_ev": 7.31, "correction_included_in_hse06_ev": 0.13, "bonds_of_the_added_Br": "Si at 2.54 Å", "shortest_new_or_shortened_unbridged_contacts_between_the_films_cations": ["Si85–Si105 at 2.22 Å"], "unpaired_electrons_tried_in_either_method": [0, 2], "starts": {"HSE06": 1, "r²SCAN": 19}, "largest_force_ev_per_angstrom": 0.032, "relaxed_positions_of_atoms_that_moved_over_0.15_angstrom": {"N36": [-0.22, 5.74, 0.96], "O53": [2.11, 8.5, 9.55], "O58": [11.01, 6.57, 5.55], "O63": [2.48, 6.43, 8.2], "Si85": [1.17, 7.27, 8.84], "Si86": [10.84, 4.41, 0.19], "Br110": [-0.05, 5.08, 8.43]}}]}